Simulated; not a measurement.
{"formula": "Ca3Sn13", "space_group": "Amm2", "property": "Bader charges", "method": {"name": "r²SCAN, with Bader's analysis of the density", "program": "our DFT code", "known_error": "In our tests on over 100 crystals, our DFT code's and VASP's mean charges of an element differed by 0.01 e in the median, and by about 0.3 e at most, in perchlorates, where our DFT code's match a calculation with all the electrons."}, "notes": ["Sites are numbered by element in the order of the structure's list, and are given only where an element's atoms differ by 0.05 e or more.", "A Bader charge is not an oxidation state: in a salt it's usually smaller, and in an alloy it also counts how the atoms share the space.", "Our own script averages the atoms' charges, and gives any maximum of the density on a bond between two like atoms of a non-metal or metalloid to those atoms.", "Electrons between the atoms, as in an electride, count as an atom's unless the density has a maximum there.", "The values leave out spin–orbit coupling.", "The remaining notes are on the crystal's structure and ground state.", "r²SCAN puts grey tin, the reference for Sn, about 0.1 eV per atom too far below white tin, the metal (against the real difference in Mehl et al., arXiv:2010.07168). So a metal's formation energy can be about 0.1 eV too high for each Sn atom, as our fit to measured intermetallics also finds, with a wide scatter. That changes its energy above the hull only where elemental Sn is a competing phase."], "caution": "The crystal's structure or ground state is in some doubt; see the notes after the results.", "values": {"mean_charges_e": {"Ca": 1.35, "Sn": -0.31}, "charges_of_unlike_sites_e": {"Sn1": -0.51, "Sn2": -0.09, "Sn3": -0.09, "Sn4": -0.35, "Sn5": -0.5, "Sn6": -0.2, "Sn7": -0.32}, "mean_basin_volumes_Å3": {"Ca": 15.1, "Sn": 30.4}}, "structure": {"cell": {"a": 11.269, "b": 6.716, "c": 11.631}, "sites": [["Ca", "2a", 0, 0, 0], ["Ca", "4c", 0.2371, 0, 0.3384], ["Sn", "2a", 0, 0, 0.5194], ["Sn", "2b", 0.5, 0, 0.1184], ["Sn", "2b", 0.5, 0, 0.5458], ["Sn", "4c", 0.2492, 0, 0.8303], ["Sn", "4d", 0, 0.2302, 0.7441], ["Sn", "4e", 0.5, 0.2243, 0.8322], ["Sn", "8f", 0.2507, 0.2396, 0.5928]], "relaxed_in": "r²SCAN", "starting_structure": "a calculated one from the Alexandria database"}, "ground_state": {"method": "r²SCAN", "program": "our DFT code", "energy_above_hull_meV_per_atom": 126, "magnetic_order": "none"}, "notes_on_the_results": {"notes": ["The remaining notes are on the crystal's structure and ground state.", "The crystal's relaxation moved far from the starting structure."]}, "run_times": {"this_property": ["Our DFT code, r²SCAN single point with Bader charges (16 atoms, 240 k-points): 43 s on 16 vCPUs (Intel Xeon)."]}}